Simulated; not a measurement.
{"formula": "Mg5Ru", "space_group": "C2/m", "property": "relaxed structure and formation energy", "method": {"name": "r²SCAN", "program": "dft", "known_error": "On alloys and other crystals with few anions or none in our tests, it missed measured formation enthalpies by 0.05 eV per atom and volumes by 1.5% on average. Its competing phases and elements may have used any of our builds. Put on one zero, their energies agreed within 0.13 meV per atom in nine of ten, but about one magnetic run in fifty ended in another state."}, "notes": ["A learned potential took the relaxation's first steps, and DFT finished it. No distortion of lower symmetry was looked for, except any that an order of spins or orbitals brings, so the crystal may be unstable against one.", "The hull is built from a list of measured and predicted phases of these elements, in the same method. Most of those were relaxed by a learned potential and then loosely by DFT, which in a few left the potential's cell as it was.", "In our tests the cohesive energies of 22 transition metals missed by 0.4 eV per atom on average, and a compound carries its elements' errors in proportion.", "The states at the Fermi level are averaged over about 0.1 eV.", "A label such as Mg1 counts that element's sites, in the structure's order.", "The formation energy is relative to hcp Mg and hcp Ru.", "Our list of phases has no other structure of this formula, so none was compared."], "structure": {"cell": {"a": 10.691, "b": 3.369, "c": 6.786, "beta": 108.83}, "sites": [["Mg", "2a", 0, 0, 0], ["Mg", "4i", 0.3425, 0, 0.2043], ["Mg", "4i", 0.3525, 0, 0.6428], ["Ru", "2c", 0, 0, 0.5]], "relaxed_in": "r²SCAN", "before_relaxation": {"source": "a calculated one from the Alexandria database", "space_group": "C2/m", "cell": {"a": 10.705, "b": 3.39, "c": 6.876, "beta": 109}, "sites": [["Mg", "2a", 0, 0, 0], ["Mg", "4i", 0.3429, 0, 0.2051], ["Mg", "4i", 0.3528, 0, 0.6429], ["Ru", "2c", 0, 0, 0.5]]}}, "values": {"formation_energy_eV_per_atom": -0.003, "energy_above_hull_meV_per_atom": 54, "cohesive_energy_eV_per_atom": 2.48, "band_gap_eV": 0.0, "states_at_fermi_level_per_eV_per_atom": 0.41, "unenhanced_sommerfeld_coefficient_mJ_per_K2_per_mol_of_atoms": 0.98, "density_g_per_cm3": 3.19, "volume_Å3_per_atom": 19.28, "magnetic_order": "none", "dimensions_of_bonding": 3, "is_polar": false, "nearest_neighbours_Å": {"Mg–Ru": 2.69, "Mg–Mg": 2.94}, "neighbours": {"Mg1": "12 Mg at 2.96 to 3.47 Å and 2 Ru at 3.39 Å", "Mg2": "2 Ru at 2.74 Å and 11 Mg at 2.94 to 3.47 Å", "Mg3": "2 Ru at 2.69 Å and 8 Mg at 2.94 to 3.11 Å", "Ru": "8 Mg (4 at 2.69 and 4 at 2.74 Å) [cube]"}, "shortest_distances_of_other_pairs_Å": {"Ru–Ru": 3.37}, "lowest_mixture_of_other_formulas": [{"formula": "Mg", "share_of_atoms": 0.583}, {"formula": "Mg3Ru2", "space_group": "P4_132", "share_of_atoms": 0.417, "formation_energy_eV_per_atom": -0.138, "structure_is_from": "the Materials Project"}], "energy_above_that_mixture_meV_per_atom": 54}, "notes_on_the_results": {"notes": ["The relaxed crystal is itself among the listed phases, one from Alexandria.", "No lower state came from starting with parallel or opposed spins."]}, "run_times": {"relaxation_and_ground_state": ["The learned potential PET-MAD, first guess at the structure, which DFT may not use (6 atoms): 11 s on 4 vCPUs (Intel Xeon).", "r²SCAN single point, 5 runs (6 atoms): from 8 s (288 k-points, light settings) to 21 s (864 k-points) on 4 vCPUs (AMD EPYC), summing to 67 s.", "r²SCAN single point, 4 runs (12 atoms, 144 k-points, spin-polarised, light settings): 6 to 10 s each on 16 vCPUs (AMD EPYC), summing to 30 s.", "r²SCAN relaxation (6 atoms, 392 k-points, 6 steps): 8 s on 16 vCPUs (AMD EPYC).", "r²SCAN single point with band energies (6 atoms, 432 k-points, bands at 516 k-points): 8 s on 16 vCPUs (AMD EPYC).", "Together these used 17 vCPU-minutes."]}}